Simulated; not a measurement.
{"formula": "Zr2Co2Ga", "space_group": "C2/c", "property": "magnetocrystalline anisotropy and orbital moments", "method": {"name": "r²SCAN with spin–orbit coupling, in the projected form, by second variation, summed by tetrahedra, without the spins' canting", "program": "dft", "known_error": "On 20 ferromagnetic metals in our tests, given their measured structures and orders, it had the measured easy direction for 16 and the anisotropy constant within a factor of two for 10, but another order can reverse its sign. r²SCAN has no unique form for spins that can tilt. On 60 random magnets with small cells, in the DFT code but with smearing, older PAW data and coarser k-meshes, the spin–orbit part in its multicollinear form, which we trust less, differed from the projected form's by a median of 21%, and had the other sign for 6."}, "notes": ["The anisotropy is for 0 K, and includes the dipolar energy. We haven't tested the orbital moments against measurements.", "The remaining notes are on the crystal's structure and ground state.", "r²SCAN puts the magnetic metals Cr, Fe and Co too low in energy beside many of their compounds, so one that has been made can seem unstable, most of all where that element is among its competing phases.", "r²SCAN can give a metal moments that are too large, or that the real one lacks, and can choose the wrong order."], "structure": {"cell": {"a": 8.872, "b": 5.014, "c": 7.438, "beta": 105.16}, "sites": [["Zr", "8f", 0.1453, 0.1609, 0.1447], ["Co", "8f", 0.1421, 0.354, 0.5057], ["Ga", "4e", 0, 0.6607, 0.25]], "relaxed_in": "r²SCAN", "starting_structure": "a calculated one from the Alexandria database"}, "values": {"anisotropy_constant_MJ_per_m3": 0.051, "anisotropy_energy_meV_per_magnetic_atom": 0.013, "easy_axis": "[3 0 −1]", "hard_axis": "[0.42 0 1]", "direction_is_clear_of_the_k_point_error": true, "orbital_moments_μB": {"spins along [3 0 −1]": {"Zr": -0.005, "Co": 0.048}, "spins along b": {"Zr": 0.0, "Co": 0.049}}}, "ground_state": {"method": "r²SCAN", "program": "dft", "energy_above_hull_meV_per_atom": 54, "magnetic_order": "antiferromagnetic"}, "notes_on_the_results": {"notes": ["In the calculated order, spins are parallel out to 2.90 Å, and opposed in all of the Co–Co pairs at 3.98 Å and in all at 4.00 Å. The real crystal's pattern can be another.", "Spin–orbit coupling is added to the collinear state by second variation. In r²SCAN the spin moments within atomic spheres are Zr ±0.10, Co ±0.96 μB.", "The easiest direction is [3 0 −1]. Spins along b cost 0.0128 meV per magnetic atom more, and along [0.42 0 1], the hardest, 0.0202. The barrier between the first two is K = 0.051 MJ/m³, to within about 0.008 from the k-points and how they are summed.", "In meV per magnetic atom, the energy along b less that along [3 0 −1] is made of +0.0100 from spin–orbit coupling in second variation with smearing, −0.0017 from removing the smearing and +0.0046 from the dipolar fields between the atoms (without a sample's shape). Half the change in each element's spin–orbit energy is Zr +0.0109, Co −0.0062, Ga +0.0050. That splits what two elements cause together equally between them, and would add up to the first part if second order were exact.", "Orbital moments are means over a site's atoms, projected on orthogonalised (Löwdin) atomic orbitals, in second variation, and positive where parallel to the atom's spin.", "The dipolar part is summed over the spin density of the run without spin–orbit coupling. It leaves out each atom's field on itself, taking an atom to be all the points that lie nearest to it. With touching spheres as the atoms, it would be +0.0052 meV per magnetic atom, in place of +0.0046.", "In its projected form, r²SCAN sees the spin density only along the direction that is being tested, so a tilt of the spins away from that direction has no exchange field. Symmetry lets the spins cant when they lie along some of these directions. The projected form leaves out the energy of that canting, which can exceed the whole anisotropy, and reverse its sign.", "The finest k-mesh has 1,920 points. The directions' energies are summed on it by tetrahedra, which have no smearing but converge more slowly with the k-mesh. The density, the spin and orbital moments and the elements' shares have a Gaussian smearing of 0.1 eV. The PAW data and the cutoff, of 561 eV, are the defaults of the DFT code."]}, "run_times": {"this_property": ["r²SCAN single point (10 atoms, 240 k-points, spin-polarised): 68 s on 8 vCPUs (Intel Xeon).", "NumPy and SciPy, dipolar sum over the spin density: 17 s on 8 vCPUs (Intel Xeon).", "r²SCAN single point with force-theorem magnetic anisotropy, continued from the converged state (10 atoms, 240 k-points, 1,920-point k-mesh for the non-self-consistent bands, spin-polarised): 9.8 min on 8 vCPUs (Intel Xeon).", "Together these used 90 vCPU-minutes."]}}